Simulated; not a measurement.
{"film": "amorphous In–Ga–Zn oxide (In:Ga:Zn = 3:2:1)", "defect": "one added H", "series": "Added H atoms in amorphous In–Ga–Zn oxide (In:Ga:Zn = 3:2:1), from site to site", "method": "Plane-wave PAW DFT in our DFT code, at the one k-point (¼, ¼, ¼) and at the film's own fixed lattice. r²SCAN found the structures, with the middle of a smooth cutoff at 330 eV in the searches and then at 540 eV. HSE06, DD-PBE0 and HISS are single points at those structures, at 510 eV. DD-PBE0 has 1/ε∞ = 0.267 of exact exchange, by the film's calculated ε∞, and HISS is a double range-separated hybrid. An even number of electrons was relaxed without spin, and then tested for a lower magnetic state in r²SCAN, but in the hybrids only at saddles with a narrow gap. \"HSE06, relaxed\" is no single point, but has each structure converged again in HSE06. At each charge DFT relaxed starting structures about the site, and for a full shell that stayed there a learned potential proposed more. The lowest form at the site was taken, which needn't be the lowest in the cell. Where hops were searched, it then settled, step by step, into any lower minimum that it reaches with its electrons kept, either over less than 0.2 eV or, if that minimum is no hop away, by a way no higher than its lowest hop. Values are for the settled form unless they say otherwise. H was searched throughout one sphere, of radius 3.5 Å about an O, so its forms lie at different places. At +1 it's a hydroxyl. At −1 it was searched as H⁻ on metal, and separately as a hydroxyl beside two electrons that metals trap within 4.2 Å of the H, and a level takes the lower of those in each method unless it says otherwise. That second search mostly began by drawing two metals together as the O between them made way. It had no learned potential, hops or settling, so how fast its form arises is unknown, and charge 0 wasn't started from it. A hop moves an O or H by over 1.5 Å to another site, or changes what an H is bonded to. It keeps any trapped electrons at every minimum and saddle on its way, and in r²SCAN has a barrier back of at least 0.15 eV. Its barrier is r²SCAN's highest saddle over the start, with no zero-point energy or correction for images. Where it has several, those within 0.1 eV of that one were tested too, and some lower ones, as where its prefactor is large. Its rate adds the waiting time over any of them that lengthens the wait by a quarter or more in some method. An untested one may still be the slowest. A rate is along that one way, and counts no time in any minimum but the start. A hop's end may fall further. A single hop may be undone, so these aren't the activation energies of diffusion. Climbing-image nudged elastic bands (NEBs) ran towards the likeliest neighbouring minima. A saddle was sought at each hump, and any that converged was relaxed down both sides, until saddles, or NEBs with no hump, joined the two ends, or a few rounds had run. The lowest hops found are given, with each sort of end in turn. Rates are from harmonic transition-state theory with quantum modes and no thermal expansion, times Skodje and Truhlar's tunnelling factor for a parabolic barrier. A prefactor is one saddle's rate divided by exp(−barrier/kT), so it includes the zero-point energy, which the barrier leaves out. Every method's rate has r²SCAN's prefactor, in which any other mode within 15 cm⁻¹ of zero counts as 15. The modes are the whole cell's, at the lower cutoff. Structures and charges are r²SCAN's. In, Ga and Zn count as bonded to O within 2.65, 2.35 and 2.5 Å, and to H within 2.45, 2.2 and 2.25. A bond to O is broken or made if it passes that by 0.15 Å on both sides. Coordinates are in Å from the O, the vacant site, the H or the middle of two H.", "film's_making": "The film is modelled by 8 cubic, periodic and stoichiometric cells of 174 atoms, with no surface and no hydrogen of their own. A learned potential cooled each from a melt, at 10 K/ps from 1,900 to 700 K, at no pressure. r²SCAN relaxed the cells to zero pressure, though a cube keeps a shear stress of about 1 GPa, and aged them: it put a vacancy (neutral, and +2) or a proton at each O, or a hydride beside each metal atom, relaxed, undid that and relaxed again, and kept any form that was over 0.04 eV lower with no O–O or metal–metal bond. A wider search can still find lower ones. A sputtered or ALD film isn't made so, and its structure may differ.", "known_errors": "At 34 sites r²SCAN's search was repeated with twice the effort and another seed. Of their 50 lowest barriers, 37 stayed within 0.05 eV. The rest moved by a median of 24%, and three several-fold, mostly as the defect began in another form. At the full cutoff and with opposite finite differences, 12 hops' r²SCAN prefactors moved by 0.08 of a decade (root mean square; 20%), but the harmonic approximation itself wasn't tested. Converged again in cells eight times as large, in r²SCAN at the lower cutoff, 61 barriers moved by 0.10 eV (root mean square; 12% of their mean), and most where the defect rearranges the film widely. Nine more had saddles whose filled level lay over r²SCAN's conduction edge or within 0.3 eV of it, and at least four of those ionised. Even with their electrons kept at the defect, the nine fell by 25% on average (17% in HSE06 at those structures), and two by over 75%. At the same structures, 31 r²SCAN barriers differed in VASP by 0.05 eV (root mean square; 6%). Against the RPA at the same structures, 36 barriers of defects with H were on average 12% lower in r²SCAN, and 7 to 8% in HSE06 and DD-PBE0, while HISS's scattered by 12%. For 24 of bare vacancies, the root mean square difference was 5% in HSE06 and DD-PBE0, 10% in r²SCAN and 14% in HISS. ", "lab_check": "We found no measurement of single hops in a film, or of H⁻'s, so only H⁺'s long-range diffusion was tested. For H⁺ in crystalline In₂O₃, HSE06's diffusivity at 450 °C was 6 times the measured one, within our bar of 30 times, but its activation energy was 44% (0.21 eV) too high, which misses our bar of 25%. In amorphous InGaZnO₄, HSE06's diffusivity (a geometric mean of eight cells) was off from four measured ones by a factor of 12 (from the logarithms' root mean square), within the bar of 30, being about 12 times too low at 100 °C and 19 times too high at 400. Its activation energy was 54% (0.44 eV) over the slope through those four, which misses the bar of 25%, and the other methods' were 46 to 68% over. The search was widened after the first comparison, in which HSE06 had a factor of 14 and 61%. The four are from one study, by way of a later paper's figure, of films rich in H whose ratio we took to be 1:1:1, and don't lie on one line: deuterium's slope up to 200 °C is 0.89 eV, and H's from 300 °C is 1.29. In crystalline ZnO, where we set no bar as measured slopes disagree, HSE06's diffusivity at 300 °C was about 85 times two measured ones, which traps may lower. Models of films' anneals and transistors' drift that were built on like calculations have missed their tests against measurements.", "cell": {"atoms": "In36 Ga24 Zn12 O102", "side_Å": 12.98, "film's_density_g/cm³": 6.15}, "site": "cell 5, site 109, an O that was chosen at random, apart from its cell's others", "charges": [{"charge": "+1", "start": {"hydrogen_is": "a hydroxyl", "hydrogen": [{"nearest_O_Å": 1.002, "next_O_Å": 1.71, "between_those_O_Å": 2.69, "nearest_O's_metals": "In at 2.20 Å (6 O), In at 2.21 Å (5 O)", "Bader_charge_e": 0.61}]}, "search": "32 relaxations at neighbouring places, 34 NEBs and 38 saddles", "hops": [{"hop": "the proton moves to another O", "saddles_on_the_way": 1, "H_moves_Å": [0.79], "film's_change": {"furthest_move": "In by 0.45 Å", "bonds_broken": "1 In–O", "bonds_made": "1 In–O and 1 Zn–O"}, "saddle": {"its_unstable_mode_moves_most": "H", "hydrogen": [{"nearest_O_Å": 1.179, "next_O_Å": 1.3, "between_those_O_Å": 2.47, "nearest_O's_metals": "Ga at 1.98 Å (6 O), In at 2.18 Å (6 O), In at 2.26 Å (6 O)", "Bader_charge_e": 0.62}], "atoms_within_3.5_Å_of_the_moving_H_xyz": "H 0.00 0.00 0.00; O 0.89 -0.35 -0.69; O -1.06 0.48 0.57; In -1.68 1.34 -1.27; O 0.25 2.31 -1.29; Ga 1.84 1.08 -1.69; In -0.49 1.32 2.45; In 0.05 -1.37 -2.52; O -1.81 -0.43 -2.28; O -0.19 -0.72 3.02; In 2.50 -1.81 -0.48; O -1.06 -2.82 -1.24; O 1.46 -2.79 1.09; Zn -0.33 -3.26 0.62; Zn 1.54 -1.57 2.52; O 1.05 2.70 1.74; O 0.82 0.58 -3.24", "imaginary_wavenumber_cm⁻¹": 809}, "end": {"hydrogen_is": "a hydroxyl", "hydrogen": [{"nearest_O_Å": 0.978, "next_O_Å": 2.06, "between_those_O_Å": 2.99, "nearest_O's_metals": "Ga at 2.03 Å (6 O), In at 2.20 Å (6 O), In at 2.30 Å (6 O)", "Bader_charge_e": 0.61}]}, "end_over_the_start_eV": {"r²SCAN": 0.01, "HSE06": 0.09, "DD-PBE0": 0.1, "HISS": 0.15, "HSE06, relaxed": 0.11}, "barrier_eV": {"r²SCAN": 0.24, "HSE06": 0.29, "DD-PBE0": 0.31, "HISS": 0.37, "HSE06, relaxed": 0.3}, "barrier's_range_across_methods": {"eV": 0.13, "percent_of_their_mean": 44}, "zero-point_change_eV": -0.14, "rates": {"100 °C": {"prefactor_THz": 380.0, "log10_of_the_rate_per_second": {"r²SCAN": 11.3, "HSE06": 10.6, "DD-PBE0": 10.4, "HISS": 9.5, "HSE06, relaxed": 10.5}, "range_in_decades": 1.8, "H's_rate_over_D's": 4.0}, "250 °C": {"prefactor_THz": 110.0, "log10_of_the_rate_per_second": {"r²SCAN": 11.7, "HSE06": 11.2, "DD-PBE0": 11.1, "HISS": 10.5, "HSE06, relaxed": 11.2}, "range_in_decades": 1.3, "H's_rate_over_D's": 2.7}, "400 °C": {"prefactor_THz": 63.0, "log10_of_the_rate_per_second": {"HSE06": 11.6, "DD-PBE0": 11.5, "HISS": 11.0, "HSE06, relaxed": 11.5}, "range_in_decades": 0.6, "H's_rate_over_D's": 2.2}}, "notes": ["No rate is given where the highest saddle counted, with its zero-point energy, is under 2kT, or where it would pass kT/h, as the theory then fails."]}, {"hop": "the proton moves to another O", "saddles_on_the_way": 2, "H_moves_Å": [2.83], "film's_change": {"furthest_move": "O by 0.84 Å", "move_over_0.5_Å": "4 O", "bonds_broken": "2 In–O, 1 Ga–O and 1 Zn–O", "bonds_made": "2 In–O, 1 Ga–O and 1 Zn–O"}, "saddle": {"its_unstable_mode_moves_most": "H", "hydrogen": [{"nearest_O_Å": 1.245, "next_O_Å": 1.25, "between_those_O_Å": 2.49, "nearest_O's_metals": "Ga at 1.92 Å (4 O), In at 2.11 Å (5 O), Zn at 2.34 Å (5 O)", "Bader_charge_e": 0.61}], "atoms_within_3.5_Å_of_the_moving_H_xyz": "H 0.00 0.00 0.00; O -0.77 -0.87 -0.45; O 0.74 0.90 0.45; In 0.92 1.77 -1.53; In 0.44 -0.77 2.38; Ga -0.04 -2.04 -1.78; O 0.98 -0.03 -2.56; In -2.59 -0.10 -1.20; O -1.63 -1.20 2.33; O 0.90 -2.67 1.51; Zn -1.69 -2.66 0.75; O 1.76 -2.38 -1.45; O -1.64 1.25 -2.57; In 2.29 1.74 1.94; O -0.42 1.07 3.30", "imaginary_wavenumber_cm⁻¹": 1124}, "end": {"hydrogen_is": "a hydroxyl", "hydrogen": [{"nearest_O_Å": 0.979, "next_O_Å": 2.02, "between_those_O_Å": 2.99, "nearest_O's_metals": "Ga at 1.97 Å (4 O), In at 2.14 Å (5 O), Zn at 2.24 Å (5 O)", "Bader_charge_e": 0.6}]}, "end_over_the_start_eV": {"r²SCAN": 0.4, "HSE06": 0.53, "DD-PBE0": 0.55, "HISS": 0.68, "HSE06, relaxed": 0.56}, "barrier_eV": {"r²SCAN": 0.74, "HSE06": 0.94, "DD-PBE0": 0.99, "HISS": 1.24, "HSE06, relaxed": 0.95}, "barrier's_range_across_methods": {"eV": 0.49, "percent_of_their_mean": 51}, "zero-point_change_eV": -0.21, "rates": {"100 °C": {"prefactor_THz": 24000.0, "log10_of_the_rate_per_second": {"r²SCAN": 6.3, "HSE06": 3.6, "DD-PBE0": 3.1, "HISS": -0.3, "HSE06, relaxed": 3.5}, "range_in_decades": 6.7, "H's_rate_over_D's": 5.3}, "250 °C": {"prefactor_THz": 4200.0, "log10_of_the_rate_per_second": {"r²SCAN": 8.5, "HSE06": 6.5, "DD-PBE0": 6.1, "HISS": 3.7, "HSE06, relaxed": 6.4}, "range_in_decades": 4.8, "H's_rate_over_D's": 3.2}, "400 °C": {"prefactor_THz": 1800.0, "log10_of_the_rate_per_second": {"r²SCAN": 9.7, "HSE06": 8.2, "DD-PBE0": 7.9, "HISS": 6.0, "HSE06, relaxed": 8.1}, "range_in_decades": 3.7, "H's_rate_over_D's": 2.4}}, "notes": ["Its prefactor is unusually large, as the modes are much softer at the saddle. The harmonic rate may be too high, or another of its saddles may limit it."]}, {"hop": "the proton moves to another O", "saddles_on_the_way": 3, "at_the_highest": "a rearrangement on the way", "H_moves_Å": [4.72], "film's_change": {"furthest_move": "O by 0.81 Å", "move_over_0.5_Å": "4 O, 1 Zn and 1 In", "bonds_broken": "2 In–O, 1 Ga–O and 1 Zn–O", "bonds_made": "2 In–O, 1 Ga–O and 1 Zn–O"}, "saddle": {"its_unstable_mode_moves_most": "H", "hydrogen": [{"nearest_O_Å": 0.976, "next_O_Å": 1.85, "between_those_O_Å": 2.82, "nearest_O's_metals": "Ga at 2.03 Å (5 O), Ga at 2.18 Å (5 O), Zn at 2.20 Å (5 O)", "Bader_charge_e": 0.53}], "atoms_within_3.5_Å_of_the_moving_H_xyz": "H 0.00 0.00 0.00; O -0.50 0.15 0.82; O 0.83 -0.21 -1.64; Ga -0.88 1.94 -0.05; In 0.52 -2.10 -0.44; O 1.00 2.21 0.08; In 2.37 0.61 -0.43; Ga -2.48 -0.60 0.31; O -2.42 1.02 -0.64; O -1.59 -2.20 -0.27; Zn -0.21 -0.88 2.75; O 2.53 -1.41 0.17; O 0.49 -2.57 1.73; O -2.33 -1.19 2.16", "imaginary_wavenumber_cm⁻¹": 86}, "end": {"hydrogen_is": "a hydroxyl", "hydrogen": [{"nearest_O_Å": 0.977, "next_O_Å": 1.96, "between_those_O_Å": 2.89, "nearest_O's_metals": "Ga at 1.98 Å (5 O), In at 2.28 Å (6 O)", "Bader_charge_e": 0.58}]}, "end_over_the_start_eV": {"r²SCAN": 0.33, "HSE06": 0.42, "DD-PBE0": 0.43, "HISS": 0.53, "HSE06, relaxed": 0.41}, "barrier_eV": {"r²SCAN": 1.01, "HSE06": 1.08, "DD-PBE0": 1.09, "HISS": 1.18, "HSE06, relaxed": 1.1}, "barrier's_range_across_methods": {"eV": 0.18, "percent_of_their_mean": 16}, "zero-point_change_eV": -0.02, "rates": {"100 °C": {"prefactor_THz": 2.3, "log10_of_the_rate_per_second": {"r²SCAN": -1.2, "HSE06": -2.2, "DD-PBE0": -2.4, "HISS": -3.6, "HSE06, relaxed": -2.5}, "range_in_decades": 2.4, "H's_rate_over_D's": 0.9}, "250 °C": {"prefactor_THz": 2.3, "log10_of_the_rate_per_second": {"r²SCAN": 2.7, "HSE06": 2.0, "DD-PBE0": 1.8, "HISS": 1.0, "HSE06, relaxed": 1.8}, "range_in_decades": 1.7, "H's_rate_over_D's": 1.0}, "400 °C": {"prefactor_THz": 2.4, "log10_of_the_rate_per_second": {"r²SCAN": 4.8, "HSE06": 4.3, "DD-PBE0": 4.2, "HISS": 3.5, "HSE06, relaxed": 4.1}, "range_in_decades": 1.3, "H's_rate_over_D's": 1.0}}}]}, {"charge": "−1", "start": {"hydrogen_is": "H on metal", "hydrogen": [{"nearest_O_Å": 2.341, "its_metals": "Ga at 1.69 Å (4 O), In at 2.10 Å (5 O), In at 2.13 Å (4 O)", "Bader_charge_e": -0.5}]}, "search": "22 relaxations at neighbouring places, 14 NEBs and 17 saddles", "ionising": "It can give electrons to the conduction band, as it becomes a hydroxyl. In r²SCAN the lowest such way found has its top 1.39 eV over the start. That is only an upper bound, and has no rate, since the band lies well over its true edge at this k-point.", "hops": [{"hop": "H moves among the metals", "saddles_on_the_way": 2, "H_moves_Å": [3.29], "film's_change": {"furthest_move": "O by 0.59 Å", "move_over_0.5_Å": "1 O", "bonds_broken": "1 In–O and 1 Zn–O", "bonds_made": "2 In–O"}, "saddle": {"its_unstable_mode_moves_most": "H", "hydrogen": [{"nearest_O_Å": 2.191, "its_metals": "In at 1.79 Å (5 O), In at 2.03 Å (4 O), Ga at 2.16 Å (4 O)", "Bader_charge_e": -0.43}], "atoms_within_3.5_Å_of_the_moving_H_xyz": "H 0.00 0.00 0.00; In -0.36 -0.01 1.75; In -1.54 -0.20 -1.31; Ga 0.56 2.03 -0.47; O 0.26 0.93 -1.97; O 1.25 1.54 1.27; O 0.92 -1.75 -1.40; O -2.29 -0.62 0.64; Ga 1.83 -0.34 -2.34; O -0.25 -2.02 2.38; O 3.08 0.53 -1.15; O -1.58 1.54 2.51; O -0.72 3.39 -0.42", "imaginary_wavenumber_cm⁻¹": 157}, "end": {"hydrogen_is": "H on metal", "hydrogen": [{"nearest_O_Å": 2.482, "its_metals": "Zn at 1.84 Å (4 O), In at 1.87 Å (5 O)", "Bader_charge_e": -0.42}]}, "end_over_the_start_eV": {"r²SCAN": 0.22, "HSE06": 0.25, "DD-PBE0": 0.25, "HISS": 0.24, "HSE06, relaxed": 0.24}, "barrier_eV": {"r²SCAN": 0.49, "HSE06": 0.51, "DD-PBE0": 0.52, "HISS": 0.59, "HSE06, relaxed": 0.5}, "barrier's_range_across_methods": {"eV": 0.1, "percent_of_their_mean": 19}, "zero-point_change_eV": -0.06, "other_saddles_that_slow_it": [{"over_r²SCAN's_highest_eV": {"r²SCAN": -0.01, "HSE06": -0.03, "DD-PBE0": -0.03, "HISS": -0.04}, "imaginary_wavenumber_cm⁻¹": 89, "zero-point_change_eV": -0.07, "prefactor_THz": {"100 °C": 100.0, "250 °C": 76.0, "400 °C": 67.0}}], "rates": {"100 °C": {"prefactor_THz": 84.0, "log10_of_the_rate_per_second": {"r²SCAN": 7.1, "HSE06": 6.9, "DD-PBE0": 6.8, "HISS": 5.9, "HSE06, relaxed": 7.0}, "range_in_decades": 1.2, "H's_rate_over_D's": 1.3}, "250 °C": {"prefactor_THz": 68.0, "log10_of_the_rate_per_second": {"r²SCAN": 8.9, "HSE06": 8.8, "DD-PBE0": 8.7, "HISS": 8.0, "HSE06, relaxed": 8.8}, "range_in_decades": 0.9, "H's_rate_over_D's": 1.2}, "400 °C": {"prefactor_THz": 63.0, "log10_of_the_rate_per_second": {"r²SCAN": 9.9, "HSE06": 9.8, "DD-PBE0": 9.7, "HISS": 9.2, "HSE06, relaxed": 9.8}, "range_in_decades": 0.7, "H's_rate_over_D's": 1.2}}, "notes": ["Its rates, and H's over D's (in r²SCAN), count the other saddle given too, while the barrier and the prefactor beside them are those of r²SCAN's highest alone. A height over it is from single points at both saddles, as the search left them, with spin tested only at a narrow gap. Relaxed HSE06 takes HSE06's."]}, {"hop": "H moves among the metals", "saddles_on_the_way": 1, "H_moves_Å": [3.37], "film's_change": {"furthest_move": "In by 0.45 Å"}, "saddle": {"its_unstable_mode_moves_most": "H", "hydrogen": [{"nearest_O_Å": 2.398, "its_metals": "In at 1.80 Å (4 O)", "Bader_charge_e": -0.41}], "atoms_within_3.5_Å_of_the_moving_H_xyz": "H 0.00 0.00 0.00; In 0.36 -1.13 -1.35; O 0.57 -2.28 0.46; O -0.55 0.84 -2.24; O -1.51 1.78 0.82; Ga -1.69 1.59 -1.04; O 0.42 0.59 2.44; Ga -1.40 0.08 2.18; In 1.62 -1.07 1.80; Ga 2.49 1.13 -0.50; O 1.27 2.52 -0.46; O 2.27 -0.12 -1.84; In 0.37 2.61 1.63; O 3.07 0.34 1.12; O -3.02 -0.65 1.53", "imaginary_wavenumber_cm⁻¹": 325}, "end": {"hydrogen_is": "H on metal", "hydrogen": [{"nearest_O_Å": 2.653, "its_metals": "In at 1.86 Å (4 O), In at 2.13 Å (4 O)", "Bader_charge_e": -0.45}]}, "end_over_the_start_eV": {"r²SCAN": -0.02, "HSE06": -0.09, "DD-PBE0": -0.1, "HISS": -0.22, "HSE06, relaxed": -0.08}, "barrier_eV": {"r²SCAN": 0.56, "HSE06": 0.51, "DD-PBE0": 0.51, "HISS": 0.52, "HSE06, relaxed": 0.5}, "barrier's_range_across_methods": {"eV": 0.05, "percent_of_their_mean": 10}, "zero-point_change_eV": -0.06, "rates": {"100 °C": {"prefactor_THz": 140.0, "log10_of_the_rate_per_second": {"r²SCAN": 6.6, "HSE06": 7.3, "DD-PBE0": 7.3, "HISS": 7.1, "HSE06, relaxed": 7.4}, "range_in_decades": 0.7, "H's_rate_over_D's": 1.8}, "250 °C": {"prefactor_THz": 110.0, "log10_of_the_rate_per_second": {"r²SCAN": 8.7, "HSE06": 9.2, "DD-PBE0": 9.2, "HISS": 9.0, "HSE06, relaxed": 9.2}, "range_in_decades": 0.5, "H's_rate_over_D's": 1.5}, "400 °C": {"prefactor_THz": 100.0, "log10_of_the_rate_per_second": {"r²SCAN": 9.8, "HSE06": 10.2, "DD-PBE0": 10.2, "HISS": 10.1, "HSE06, relaxed": 10.2}, "range_in_decades": 0.4, "H's_rate_over_D's": 1.4}}}]}], "note_on_the_runs": "A run of rough relaxations has up to four, with the time of all and the steps of the longest.", "run_times": ["rough r²SCAN relaxations of a search, in our DFT code, 15 runs (175 atoms): 229 to 1,115 s each on 4 vCPUs (AMD EPYC, Intel Xeon).", "rough r²SCAN bands, with their saddles and descents, in our DFT code, 31 runs (175 atoms): 83 to 3,241 s each on 8 vCPUs (AMD EPYC, Intel Xeon).", "rough r²SCAN bands, with their saddles and descents, in our DFT code, 17 runs (175 atoms): 224 to 4,806 s each on 4 vCPUs (AMD EPYC, Intel Xeon).", "r²SCAN saddle search and single point, in our DFT code, 6 runs (175 atoms): 208 to 830 s each on 8 vCPUs (AMD EPYC, Intel Xeon).", "single points in HSE06, DD-PBE0, HISS, with the search for lower states, in our DFT code, 8 runs (175 atoms): 887 to 1,888 s each on 16 vCPUs (AMD EPYC, Intel Xeon).", "HSE06 saddle search and single point, in our DFT code, 5 runs (175 atoms): 676 to 2,010 s each on 16 vCPUs (AMD EPYC, Intel Xeon).", "r²SCAN relaxation and single point, in our DFT code, 5 runs (175 atoms): 357 to 581 s each on 8 vCPUs (Intel Xeon).", "HSE06 relaxation and single point, in our DFT code, 5 runs (175 atoms): 427 to 1,445 s each on 16 vCPUs (AMD EPYC, Intel Xeon).", "the whole cell's rough r²SCAN force constants, by finite differences, in our DFT code, 7 runs (175 atoms): 14,325 to 35,168 s each on 4 vCPUs (AMD EPYC, Intel Xeon).", "single points in HSE06, DD-PBE0, HISS, with the search for lower states, in our DFT code, 2 runs (175 atoms): 44 to 60 s each on one H100.", "the whole cell's rough r²SCAN force constants, by finite differences, in our DFT code, 2 runs (175 atoms): 223 to 226 s each on one H100.", "single points in r²SCAN, HSE06, DD-PBE0, HISS, with the search for lower states, in our DFT code, 4 runs (175 atoms): 43 to 56 s each on one H100."]}